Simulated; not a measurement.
{"formula": "SrCo6As4", "space_group": "P-6m2", "property": "plasma frequency and Fermi velocity", "method": {"name": "r²SCAN", "program": "The DFT code and BoltzTraP2 26.3.1", "known_error": "In our tests on 28 metals, its plasma frequencies missed the measured ones by 13% in the median and were mostly too high, most of all in the magnets Fe and FeSn, at 1.7 and 2.6 times the measured."}, "notes": ["BoltzTraP2 interpolated the bands from 315 irreducible k-points. The sums over the Fermi surface are at 300 K, without spin–orbit coupling, averaged over magnetic domains. The plasma frequency is Drude's, unscreened. All electrons are taken to have one mean free path λ, which isn't calculated. Correlations that make electrons heavier are left out.", "These are the figures of the magnetic order that is given, and can change much with that order.", "The remaining notes are on the crystal's structure and ground state.", "r²SCAN puts the magnetic metals Cr, Fe and Co too low in energy beside many of their compounds, so one that has been made can seem unstable, most of all where that element is among its competing phases.", "r²SCAN can give a metal moments that are too large, or that the real one lacks, and can choose the wrong order."], "structure": {"cell": {"a": 6.846, "c": 3.767}, "sites": [["Sr", "1a", 0, 0, 0], ["Co", "3j", 0.5392, 0.4608, 0], ["Co", "3k", 0.2092, 0.7908, 0.5], ["As", "1c", "1/3", "2/3", 0], ["As", "3k", 0.8115, 0.1885, 0.5]], "relaxed_in": "r²SCAN", "starting_structure": "a calculated one from the Open Quantum Materials Database"}, "values": {"plasma_frequency_eV": 2.07, "rms_fermi_velocity_1e5_m_per_s": 2.03, "resistivity_times_mean_free_path_1e-16_ohm_m2": 25.7, "lowest_plasma_frequency_eV": 1.02, "highest_plasma_frequency_eV": 3.27, "resistivity_times_mean_free_path_along_best_axis_1e-16_ohm_m2": 10.7, "resistivity_times_mean_free_path_along_worst_axis_1e-16_ohm_m2": 85.3}, "ground_state": {"method": "r²SCAN", "program": "dft", "energy_above_hull_meV_per_atom": 131, "magnetic_order": "antiferromagnetic"}, "notes_on_the_results": {"notes": ["The plasma frequency is 1.02 eV in the ab plane and 3.27 along c, with a root mean square of 2.07. On their own k-mesh, these sums have 0.55 states per eV and atom at the Fermi level.", "The resistivity times λ is 85.3 × 10⁻¹⁶ Ω m² in the ab plane and 10.7 along c, with a harmonic mean of 25.7."]}, "run_times": {"this_property": ["r²SCAN single point with band energies, 5 runs (22 atoms, 416 k-points, spin-polarised): from 88 s (bands at 54 k-points) to 6.3 min (bands at 320 k-points) on 16 vCPUs, summing to 19 min.", "BoltzTraP2, band interpolation and Boltzmann transport, 3 runs (22 atoms, 22 bands): from 4 s (54 irreducible k-points) to 5 s (315 irreducible k-points) on 4 vCPUs (Intel Xeon), summing to 13 s.", "Together these used 5.2 vCPU-hours."]}}